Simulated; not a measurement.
{"formula": "TlLaSn2Cl8", "space_group": "P-1", "property": "relaxed structure and formation energy", "method": {"name": "r²SCAN+rVV10", "program": "our DFT code"}, "notes": ["The values with spin–orbit coupling rest on a further run, with no atom moved. All the others leave it out. In our tests on six compounds, our DFT code and VASP differed by 0.01 eV per atom on average in the coupling's effect on the formation energy.", "The hull is built from a list of measured and predicted phases of these elements, in the same method. Most of those were relaxed by a learned potential and then loosely by DFT, which in a few left the potential's cell as it was.", "Without spin–orbit coupling, which lowers free atoms of Tl, Pb, Bi and Po, the cohesive energy is too high.", "A label such as Cl1 counts that element's sites, in the structure's order.", "Our list of phases has no other structure of this formula, so none was compared.", "Without spin–orbit coupling, the gap in r²SCAN+rVV10 of a halide of Tl or Pb is typically about 10% too narrow."], "structure": {"cell": {"a": 6.045, "b": 6.716, "c": 9.283, "alpha": 84.83, "beta": 85.89, "gamma": 90.29}, "sites": [["Tl", "1a", 0, 0, 0], ["La", "1b", 0, 0, 0.5], ["Sn", "2i", 0.5313, 0.51, 0.2401], ["Cl", "2i", 0.2323, 0.83, 0.2742], ["Cl", "2i", 0.2732, 0.8671, 0.7194], ["Cl", "2i", 0.2625, 0.3522, 0.4632], ["Cl", "2i", 0.2551, 0.3826, 0.0773]], "relaxed_in": "r²SCAN+rVV10", "before_relaxation": {"source": "a calculated one from the Alexandria database", "space_group": "P-1", "cell": {"a": 6.563, "b": 6.96, "c": 9.167, "alpha": 87.08, "beta": 87.71, "gamma": 88.54}, "sites": [["Tl", "1a", 0, 0, 0], ["La", "1b", 0, 0, 0.5], ["Sn", "2i", 0.497, 0.4897, 0.2454], ["Cl", "2i", 0.2188, 0.8141, 0.2787], ["Cl", "2i", 0.2546, 0.8552, 0.7199], ["Cl", "2i", 0.256, 0.3227, 0.4633], ["Cl", "2i", 0.2835, 0.3578, 0.0463]]}}, "values": {"formation_energy_eV_per_atom": -1.693, "energy_above_hull_meV_per_atom": 90, "cohesive_energy_eV_per_atom": 3.69, "band_gap_eV": 3.48, "gap_is_direct": false, "least_direct_gap_eV": 3.67, "density_g_per_cm3": 3.83, "volume_Å3_per_atom": 31.2, "magnetic_order": "none", "formation_energy_with_spin_orbit_eV_per_atom": -1.673, "band_gap_with_spin_orbit_eV": 3.4, "least_direct_gap_with_spin_orbit_eV": 3.6, "dimensions_of_bonding": 3, "is_polar": false, "nearest_neighbours_Å": {"Sn–Cl": 2.53, "La–Cl": 2.77, "Tl–Cl": 3.12}, "neighbours": {"Tl": "6 Cl (2 at 3.12, 2 at 3.15 and 2 at 3.18 Å)", "La": "6 Cl (2 at 2.77, 2 at 2.80 and 2 at 2.82 Å) [LaCl₆ octahedron, angles 83 to 97°]", "Sn": "6 Cl at 2.53 to 3.31 Å", "Cl1 and Cl2": "1 La at 2.77 to 2.80 Å, 1 Sn at 2.81 to 2.84 Å and 1 Tl at 3.12 to 3.18 Å", "Cl3": "2 Sn at 2.68 and 3.31 Å and 1 La at 2.82 Å", "Cl4": "2 Sn at 2.53 and 3.15 Å and 1 Tl at 3.15 Å"}, "lowest_mixture_of_other_formulas": [{"formula": "TlSn2Cl5", "space_group": "I4/mcm", "share_of_atoms": 0.667, "formation_energy_eV_per_atom": -1.239, "structure_is_by_analogy": true}, {"formula": "LaCl3", "space_group": "P6_3/m", "share_of_atoms": 0.333, "formation_energy_eV_per_atom": -2.871, "structure_is_from": "the Materials Project"}], "energy_above_that_mixture_meV_per_atom": 90}, "notes_on_the_results": {"notes": ["DFT reaches this structure both by itself and after a learned potential has taken the relaxation's first steps. No distortion of lower symmetry was looked for, except any that an order of spins or orbitals brings, so the crystal may be unstable against one.", "Through its 6 Cl, Tl shares edges with 2 La, and corners with 8 Sn. Through its 6 Cl, La shares edges with 2 Tl, and corners with 8 Sn. Through its 6 Cl, Sn shares edges with 2 Sn, and corners with 4 Tl and 4 La.", "The formation energy is relative to hcp Tl, double hcp La, grey Sn and Cl₂ molecules.", "No moments survive from a start with parallel spins.", "The band gap is indirect, from the zone-boundary point k = (0, 0.5, 0.5) to a point near k = (0.23, −0.37, 0.05). The least direct gap lies at the zone-boundary point k = (0, 0.5, 0.5). Here k is in the reciprocal axes of the conventional cell."], "on_the_method": {"known_error": "On compounds with a large volume per atom in our tests, it missed measured formation enthalpies by 0.06 eV per atom and volumes by 1.7% on average. Its competing phases and elements may have used any of our builds. Put on one zero, their energies agreed within 0.13 meV per atom in nine of ten, but about one magnetic run in fifty ended in another state."}}, "run_times": {"relaxation_and_ground_state": ["The learned potential PET-MAD, first guess at the structure, which DFT may not use (12 atoms): 31 s on 4 vCPUs (Intel Xeon).", "Our DFT code, r²SCAN+rVV10 single point, 2 runs (12 atoms, 24 k-points, spin-polarised): 4 to 10 s each on 16 vCPUs.", "Our DFT code, r²SCAN+rVV10 single point (12 atoms, 18 k-points): 11 s on 4 vCPUs (Intel Xeon).", "Our DFT code, r²SCAN+rVV10 relaxation, 4 runs (12 atoms): from 6 s (108 k-points, 2 steps) to 13 s (18 k-points, 8 steps) on 16 vCPUs, summing to 40 s.", "Our DFT code, r²SCAN+rVV10 single point with band energies, 3 runs (12 atoms, 24 k-points): from 3 s (bands at 30 k-points) to 13 s (bands at 105 k-points) on 16 vCPUs, summing to 24 s.", "Our DFT code, r²SCAN+rVV10+SOC single point with band energies (12 atoms, 18 k-points, bands at 14 k-points): 22 s on 16 vCPUs (Intel Xeon).", "Together these used 29 vCPU-minutes."]}}